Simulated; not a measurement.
{"formula": "CaSn2Se3", "space_group": "Immm", "property": "band gap", "method": {"name": "HSE06, without phonons or spin–orbit coupling, but for the values that name the coupling", "program": "dft", "known_error": "In our tests on 27 semiconductors to which it gave under 1 eV, HSE06 missed the measured gap by 0.2 eV on average."}, "notes": ["HSE06's band edges were sought on its k-mesh, at points where the ground state's bands lie at or near their edges, and where its own levels pointed to a narrower gap. So a place that symmetry doesn't fix is usually taken from those bands, and is only rough.", "The change that spin–orbit coupling makes to the gap is from HSE06 made self-consistent with it.", "Coordinates of k are in the reciprocal axes of the conventional cell."], "structure": {"cell": {"a": 4.226, "b": 5.968, "c": 12.741}, "sites": [["Ca", "2a", 0, 0, 0], ["Sn", "4i", 0, 0, 0.3342], ["Se", "2d", 0.5, 0, 0.5], ["Se", "4j", 0.5, 0, 0.1629]], "relaxed_in": "r²SCAN+rVV10", "starting_structure": "a calculated one from the Alexandria database"}, "values": {"band_gap_eV": 0.75, "gap_type": "indirect", "valence_top_at": "near k = (0, 0.56, 0)", "conduction_bottom_at": "zone-boundary point k = (0.5, 0.5, 0)", "least_direct_gap_eV": 0.97, "least_direct_gap_at": "near k = (0, 0.56, 0.11)", "band_gap_with_spin_orbit_eV": 0.71, "least_direct_gap_with_spin_orbit_eV": 0.82}, "ground_state": {"method": "r²SCAN+rVV10", "program": "dft", "energy_above_hull_meV_per_atom": 54, "band_gap_eV": 0.58, "band_gap_with_spin_orbit_eV": 0.53, "magnetic_order": "none"}, "run_times": {"this_property": ["HSE06 single point with band energies, 2 runs (6 atoms): 10 s (32 k-points, bands at 2 k-points) and 28 s (135 k-points, bands at 9 k-points) on 16 vCPUs (AMD EPYC).", "HSE06+SOC single point with band energies (6 atoms, 32 k-points, bands at 2 k-points): 48 s on 16 vCPUs (AMD EPYC).", "Together these used 23 vCPU-minutes."]}}